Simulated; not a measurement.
{"title": "Diffusion of Ir through AuAl₂, by Al vacancies", "series": ["Guests in AuAl₂, on the Al site", "Ir in intermetallic compounds, on a host atom's site"], "method": "Plane-wave PAW DFT in our DFT code, in a neutral periodic cell of the ideal crystal, of fixed size, at 0 K, with no zero-point energy or spin–orbit coupling. The learned potential PET-MAD-S 1.6 proposed starting structures, and gives none of the values. r²SCAN relaxed them with quicker settings: a 2×2×2 k-mesh, a smearing of 0.2 eV, coarser grids, larger cores for a host's late metals, and plane waves that fade out around 390 eV. r²SCAN's energies are single points at those structures, on a 6×6×6 mesh (interpolated from a coarser one) with that cutoff at 570 eV and a search for lower electronic and magnetic states, and are extrapolated from a smearing of 0.1 eV to none. PBEsol, RPBE and optB86b-vdW gave single points on the coarse mesh, with spin only where r²SCAN has moments and with those structures stretched to each one's own lattice, and take r²SCAN's correction for the mesh.", "search": "The potential found 26 forms and tried 139 paths between them. r²SCAN then made 25 relaxations, screened the saddles that could matter by single points, and made 19 climbing-image elastic bands, from bent starts. No saddle's vibrations were calculated. The search allows one vacancy, within 5.5 Å of the guest, and at most one host atom on a wrong site, so it leaves out clusters of vacancies. This is diffusion through the perfect lattice, while in a real film grain boundaries are often much faster.", "definitions": "The migration barrier is the highest saddle of the lowest path found on which the guest can travel without end, over the defect's lowest form. The pair has to travel as a whole, so the vacancy must also get round the guest, or leave it and come back. A binding energy is positive where the two attract. The activation energies are the highest saddle over the lone guest on its site, with and without the cost of making the vacancy, and hold at low temperature while few guests are paired. But where a vacancy costs less than the binding energy, most guests on these sites are paired in equilibrium, so the one with equilibrium vacancies counts from the pair, and equals the migration barrier. Clusters aren't allowed for. A guest that prefers another sort of site has to pay that difference too. A removed host atom goes to a reservoir at either of two limits. Each is where the host meets that pure element (face-centred cubic Au; face-centred cubic Al) or, if that comes first, where the other element's vacancies cost nothing. Each method has its own limits, which are named as in r²SCAN. These are outer bounds, which ignore antisites, the host's other compounds and any that the guest would form. A relaxation volume is by how much the defect would swell a free crystal, and directions are on the conventional cell's three axes.", "known_errors": "Against measurements, the main method's activation energies with equilibrium vacancies, taken at a pure element's chemical potential or midway between the two and not at these records' narrower limits, were 51% off on average (2.25 eV, and at worst 101% too high, for Mo in MoSi₂) for 10 cases in TiC, ZrC, NbC, NiAl, MoSi₂, TiSi₂, CoSi₂ and TiN, and 9 were too high. That misses our mark for the values. The other functionals erred alike. The cell's size and the search's limits explain a part. The rest, which wasn't tested, is probably that real samples are off stoichiometry, and diffuse by clusters of defects or along boundaries. So diffusion in a real film may be many decades faster. The barrier wasn't checked apart from the other terms. In tests, a final mesh 1.6 times as dense moved 9 barriers by 0.01 eV on average (0.4% of their size, and 0.03 eV at most), and 21 vacancies' formation energies by 0.03 eV on average (1.4% of their size, and 0.13 eV at most). Cells of twice the size moved 14 barriers by 0.09 eV on average (3.0% of their size, and 0.39 eV at most), and 12 vacancies' formation energies by 0.07 eV on average (2.3% of their size, and 0.29 eV at most). VASP in our DFT code's place moved 7 barriers by 0.01 eV on average (0.3% of their size, and 0.02 eV at most), and 4 vacancies' formation energies by 0.01 eV on average (0.3% of their size, and 0.02 eV at most). The search can miss a lower path or form. Of 53 routes that a test searched again, twice as hard and with other potentials, 4 ended with a saddle or a resting form over 0.1 eV lower, and 2 with one that much higher, by up to 23% of the barrier. Binding energies are less sure in proportion. The denser mesh moved 7 of them by 0.03 eV on average (9% of their size, and 0.06 eV at most), and the larger cells moved 10 by 0.04 eV (10%, and 0.14 eV at most).", "host": {"name": "AuAl₂", "structure": "fluorite", "space_group": "Fm-3m (225)", "r²SCAN lattice constants, Å": [6.012, 6.012, 6.012], "r²SCAN bulk modulus, GPa": 118, "supercell": "96 sites, at least 12.02 Å from their images", "formation energy, eV per atom": {"r²SCAN": -0.48, "PBEsol": -0.45, "RPBE": -0.42, "optB86b-vdW": -0.44}, "r²SCAN mean Bader charges, e": {"Au": -3.81, "Al": 1.9}, "r²SCAN chemical potentials, in eV from the pure elements'": {"Au-rich": {"Au": 0.0, "Al": -0.73}, "Al-rich": {"Au": -1.45, "Al": 0.0}}}, "values": {"migration barrier, eV": {"PBEsol": 1.88, "RPBE": 1.88, "optB86b-vdW": 1.78}, "vacancy's formation energy, eV": {"against pure Al": {"r²SCAN": 1.9, "PBEsol": 1.92, "RPBE": 1.49, "optB86b-vdW": 1.74}, "Au-rich": {"r²SCAN": 1.18, "PBEsol": 1.24, "RPBE": 0.86, "optB86b-vdW": 1.08}, "Al-rich": {"r²SCAN": 1.9, "PBEsol": 1.92, "RPBE": 1.49, "optB86b-vdW": 1.74}}, "activation energy with equilibrium vacancies, eV": {"Au-rich": {"PBEsol": 1.88, "RPBE": 1.88, "optB86b-vdW": 1.78}, "Al-rich": {"PBEsol": 2.45, "RPBE": 2.0, "optB86b-vdW": 2.24}}, "r²SCAN binding energy of a pair 5.21 Å apart, partly with the quicker settings, eV": -0.16, "the path's highest hop that moves the guest": {"in which": "the guest moves 2.7 Å and an atom of Au moves 2.62 Å", "its top over the lowest pair, eV": {"PBEsol": 1.88, "RPBE": 1.93, "optB86b-vdW": 1.78}}, "directions": "That barrier is for travel in all three dimensions."}, "rates": {"about": "Each is log₁₀ of a rate in s⁻¹, as ν exp(−E/kT) with that functional's energy. ν is 1.8 THz, the frequency in a sine-shaped well of the limiting hop's r²SCAN height, length and mass. That leaves out the entropy and the number of equivalent hops, which can add two or more decades, and an error of 0.1 eV is 0.75 decades at 400 °C.", "one pair's passages over the highest saddle": {"100 °C": {"r²SCAN": -17.2, "PBEsol": -13.2, "RPBE": -13.2, "optB86b-vdW": -11.8}, "400 °C": {"r²SCAN": -4.1, "PBEsol": -1.8, "RPBE": -1.8, "optB86b-vdW": -1.1}, "800 °C": {"r²SCAN": 2.0, "PBEsol": 3.4, "RPBE": 3.4, "optB86b-vdW": 3.9}}}, "the lowest form, in r²SCAN": {"form": "The guest lies off the sites, 2.58 Å from the nearest. Empty sites: Al (2.6 Å from the guest), Al (2.6 Å from the guest).", "guest's nearest atoms' distances, Å": {"Al": [2.58, 2.59, 2.62, 2.62, 2.62, 2.63], "Au": [2.97, 3.0, 3.02, 3.02, 3.02, 3.02]}, "guest's Bader charge, e": -1.99, "guest's Bader volume, Å³": 25.7, "guest's moment, μB": 0.0, "relaxation volume, Å³": -5.9, "atoms around the guest (x y z from it, Å)": "Al 1.53 1.53 -1.42; Al -1.53 -1.53 -1.42; Al -1.52 1.52 -1.50; Al 1.52 -1.52 -1.50; Al 1.49 -1.50 1.56; Al -1.50 1.49 1.56; Au 0.00 0.00 2.97; Au 0.00 0.00 -3.00; Au 3.02 -0.01 0.05; Au -0.01 3.02 0.05; Au -3.02 0.00 0.05; Au 0.00 -3.02 0.05"}, "the highest saddle, in r²SCAN": {"on a hop in which": "the guest moves 2.7 Å and an atom of Au moves 2.62 Å", "guest's nearest atoms' distances, Å": {"Al": [2.56, 2.56, 2.68, 2.91, 2.91], "Au": [2.68, 2.68, 2.72, 2.79]}, "guest's Bader charge, e": -1.54, "guest's Bader volume, Å³": 26.6, "guest's moment, μB": 0.0, "relaxation volume, Å³": -9.9, "atoms around the guest (x y z from it, Å)": "Al -2.52 -0.37 0.18; Al -0.18 -0.37 2.53; Al 0.01 2.68 -0.01; Au -1.62 1.40 -1.62; Au 1.62 1.40 1.62; Au 1.47 -1.75 -1.47; Au -0.75 -2.58 0.75; Al -0.02 -0.19 -2.91; Al 2.91 -0.19 0.02"}, "path": {"about": "Energies here are r²SCAN's with the quicker settings, over form A, which is the lowest with the final ones. These hops can be repeated without end, and each round advances the guest by 2.13 Å along [1 1 0] on average.", "forms": {"A": {"energy, eV": 0.0, "form": "The guest lies off the sites, 2.58 Å from the nearest. Empty sites: Al (2.6 Å from the guest), Al (2.6 Å from the guest)."}, "B": {"energy, eV": 0.36, "form": "The guest is on a site of Au, 0.07 Å from its centre. Empty or shared site: Al (2.7 Å from the guest). An atom of Au (2.7 Å from the guest) stands on a site of Al."}, "C": {"energy, eV": 1.54, "form": "The guest is on a site of Al, 0.09 Å from its centre. Empty site: Al (3.1 Å from the guest)."}, "D": {"energy, eV": 0.52, "form": "The guest is on a site of Au, 0.09 Å from its centre. Empty or shared site: Al (2.6 Å from the guest). An atom of Au (2.7 Å from the guest) stands on a site of Al."}, "E": {"energy, eV": 0.6, "form": "The guest is on a site of Au, 0.02 Å from its centre. Empty or shared sites: Al (2.6 Å from the guest), Al (2.6 Å from the guest). An atom of Au (2.8 Å from the guest) lies off the sites, 2.68 Å from an atom of Al."}}, "hops": [{"from": "B", "to": "C", "in which": "the guest moves 2.7 Å and an atom of Au moves 2.62 Å", "top, eV": 2.26}, {"from": "C", "to": "B", "in which": "the guest moves 2.7 Å and an atom of Au moves 2.62 Å", "top, eV": 2.26}, {"from": "B", "to": "D", "in which": "an atom of Al moves 2.9 Å", "top, eV": 1.33}, {"from": "D", "to": "B", "in which": "an atom of Al moves 2.9 Å", "top, eV": 1.33}, {"from": "B", "to": "E", "in which": "an atom of Au moves 2.29 Å", "top, eV": 0.92}, {"from": "E", "to": "B", "in which": "an atom of Au moves 2.29 Å", "top, eV": 0.92}]}, "run_times": ["r²SCAN relaxation of the perfect supercell, in our DFT code (96 atoms): 43 s on 16 vCPUs (AMD EPYC).", "r²SCAN single points at the full cutoff, on the fine mesh with a search for lower electronic states, and on the coarse mesh, in our DFT code, 6 runs (95 to 96 atoms): 29 to 37 s each on one H100.", "single points in PBEsol, RPBE, optB86b-vdW, in our DFT code, 4 runs (95 to 96 atoms): 9 to 20 s each on one H100.", "relaxations of a reference crystal or molecule in each functional, in our DFT code, 8 runs (1 to 3 atoms): 6 to 31 s each on 8 vCPUs (AMD EPYC, Intel Xeon, Intel Xeon 6975P-C).", "a search for forms and paths with the learned potential PET-MAD-S 1.6, which only proposes structures (95 atoms): 2,018 s on 8 vCPUs (AMD EPYC).", "a stretch of the search for the lowest path, which is many r²SCAN relaxations and elastic bands, in our DFT code (95 atoms): 416 s on one H100.", "a search for single sites' forms with the learned potential PET-MAD-S 1.6, which only proposes structures, 2 runs (95 to 96 atoms): 68 to 202 s each on 4 vCPUs (AMD EPYC, Intel Xeon).", "r²SCAN relaxations of one site, in our DFT code, 2 runs (95 to 96 atoms): 123 to 138 s each on 8 vCPUs (AMD EPYC, AMD EPYC 9755)."]}